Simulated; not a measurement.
{"formula": "C8H20ClCrNO3", "space_group": "C2", "property": "effective masses", "method": {"name": "r²SCAN+rVV10 without spin–orbit coupling or phonons, as the bare bands' conductivity masses, averaged over each edge's carriers at 300 K", "program": "The DFT code and BoltzTraP2 26.3.1"}, "notes": ["A carrier's mass is the harmonic mean over directions.", "The distance to the next band is the least at one k-point, among the states within 0.1 eV of the edge.", "A density-of-states mass gives the effective density of states at 300 K, and can lie under the conductivity mass where a band isn't parabolic.", "Values are capped at 50 mₑ. A heavier mass is only rough, and the interpolation's noise can make it far too light.", "Coordinates of k are in the reciprocal axes of the conventional cell.", "The remaining notes are on the crystal's structure and ground state.", "In a crystal of molecules, the gap in r²SCAN+rVV10 was typically 35 to 45% narrower than by G₀W₀ in our tests."], "values": {"electron_mass_mₑ": "over 50", "electron_masses_by_direction_mₑ": {"at 6° from [10−1]": 35, "at 7° from [101]": "over 50", "along b": "over 50"}, "electron_density_of_states_mass_mₑ": 16, "effective_density_of_conduction_states_at_300_K_per_cm3": 1.7e+21, "conduction_bottom_at": "zone-boundary point k = (1, 0, 0)", "distance_to_the_next_conduction_band_eV": 0.0, "hole_mass_mₑ": "over 50", "hole_masses_by_direction_mₑ": {"along b": "over 50", "at 16° from c": "over 50", "at 16° from the normal to the bc plane": "over 50"}, "hole_density_of_states_mass_mₑ": 27, "effective_density_of_valence_states_at_300_K_per_cm3": 3.5e+21, "valence_top_at": "Γ", "distance_to_the_next_valence_band_eV": 0.0}, "structure": {"cell": {"a": 11.32, "b": 7.731, "c": 13.96, "beta": 112.09}, "sites": [["N", "2a", 0, 0.0021, 0], ["N", "2b", 0, 0.4389, 0.5], ["H", "4c", 0.015, 0.7525, 0.3299], ["H", "4c", 0.0206, 0.0985, 0.4228], ["H", "4c", 0.0225, 0.0514, 0.2131], ["H", "4c", 0.0418, 0.8102, 0.9111], ["H", "4c", 0.058, 0.258, 0.3469], ["H", "4c", 0.0645, 0.4623, 0.6616], ["H", "4c", 0.0805, 0.7754, 0.4655], ["H", "4c", 0.076, 0.1841, 0.9277], ["H", "4c", 0.1115, 0.797, 0.0852], ["H", "4c", 0.1321, 0.8793, 0.2561], ["H", "4c", 0.128, 0.6155, 0.6009], ["H", "4c", 0.1197, 0.2146, 0.0616], ["H", "4c", 0.1448, 0.6216, 0.4029], ["H", "4c", 0.1422, 0.2631, 0.5839], ["H", "4c", 0.1743, 0.0643, 0.2031], ["H", "4c", 0.1794, 0.1329, 0.4354], ["H", "4c", 0.1892, 0.4162, 0.5112], ["H", "4c", 0.2234, 0.9248, 0.9638], ["H", "4c", 0.1991, 0.6188, 0.985], ["H", "4c", 0.2258, 0.4687, 0.9011], ["Cr", "4c", 0.2345, 0.972, 0.7487], ["C", "4c", 0.0415, 0.8856, 0.0941], ["C", "4c", 0.0405, 0.5509, 0.5963], ["C", "4c", 0.0576, 0.6822, 0.4024], ["C", "4c", 0.0952, 0.9786, 0.1968], ["C", "4c", 0.0892, 0.1974, 0.4228], ["C", "4c", 0.1089, 0.1181, 0.002], ["C", "4c", 0.1137, 0.3272, 0.509], ["C", "4c", 0.233, 0.0242, 0.0216], ["O", "4c", 0.1817, 0.8178, 0.7978], ["O", "4c", 0.1871, 0.1558, 0.773], ["O", "4c", 0.1937, 0.9446, 0.6268], ["Cl", "4c", 0.0581, 0.4677, 0.1794]], "relaxed_in": "r²SCAN+rVV10", "starting_structure": "a measured one from the Crystallography Open Database"}, "ground_state": {"method": "r²SCAN+rVV10", "program": "dft", "energy_above_hull_meV_per_atom": 167, "magnetic_order": "none"}, "notes_on_the_results": {"notes": ["Electrons, whose edge lies at the zone-boundary point k = (1, 0, 0): 35.1 mₑ at 6° from [10−1], 61 at 7° from [101] and 75 along b, with a harmonic mean of 52. Their density-of-states mass, with all bands and valleys, is 16.3 mₑ. At the edge's own wavevector, the next band lies 0.06 eV higher. Among the states within 0.1 eV of the edge, that vertical distance falls to zero.", "Holes, whose edge lies at Γ: 240 mₑ along b, 260 at 16° from c and 780 at 16° from the normal to the bc plane, with a harmonic mean of 320. Their density-of-states mass, with all bands and valleys, is 27.0 mₑ. At the edge's own wavevector, the next band lies 0.04 eV lower. Among the states within 0.1 eV of the edge, that vertical distance falls to zero.", "The interpolation failed our checks on a uniform k-mesh of 96 points, so these masses are from one of 288, with any finer points near the band edges.", "The remaining notes are on the crystal's structure and ground state.", "Its volume ends 10% smaller than in the measured structure from which it began. The calculation leaves out thermal and zero-point expansion."], "on_the_method": {"known_error": "We have no test on crystals of molecules or on bands as narrow as its electrons' and holes', whose masses depend strongly on the functional, and whose real carriers often hop as small polarons."}}, "run_times": {"this_property": ["r²SCAN+rVV10 single point with band energies, 8 runs (68 atoms, 24 k-points): from 28 s (bands at 30 k-points) to 3.8 min (bands at 320 k-points) on 16 vCPUs (Intel Xeon), summing to 17 min.", "BoltzTraP2, band interpolation and Boltzmann transport, 2 runs (68 atoms, 10 bands): 5 s (35 irreducible k-points) and 5 s (163 irreducible k-points) on 4 vCPUs (AMD EPYC).", "Together these used 4.4 vCPU-hours."]}}